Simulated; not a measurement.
{"formula": "Rb3CrH6", "space_group": "Fm-3m", "property": "electric field gradients and quadrupole couplings", "method": {"name": "r²SCAN", "program": "dft", "known_error": "In our tests on 74 crystals, none a known magnet or with a U, 83 quadrupole couplings lay typically 10% from the measured ones, but small ones can be far off, and in four salts with nearly degenerate d orbitals Fe's Mössbauer splittings were mostly 1.6 to 3 times too large."}, "notes": ["The gradients are for atoms at rest. Vzz is the tensor's principal value of largest size. A coupling is the size of eQVzz/h, for the isotope's tabulated quadrupole moment Q (Stone, IAEA, INDC(NDS)-0833, 2021). A site's number counts its element's sites in the structure's order.", "The gradients are those of the magnetic state, whose order, uneven filling of the orbitals or slight distortion can give a site a gradient or an asymmetry that the structure's symmetry forbids. Where it makes a site's atoms differ, the largest is given. An NQR line leaves out the hyperfine field of that order, which would split it.", "Our tests had no ²H.", "The remaining notes are on the crystal's structure and ground state.", "r²SCAN can choose the wrong magnetic order, or give one to a crystal that really has none."], "caution": "The crystal's structure or ground state is in some doubt; see the notes after the results.", "structure": {"cell": {"a": 8.828}, "sites": [["Rb", "4a", 0, 0, 0], ["Rb", "8c", 0.25, 0.25, 0.25], ["Cr", "4b", 0.5, 0.5, 0.5], ["H", "24e", 0.3026, 0, 0]], "relaxed_in": "r²SCAN", "starting_structure": "a calculated one from the Alexandria database"}, "values": {"sites": {"Rb1": {"Vzz_1e21_V_per_m2": 0.016, "asymmetry": 0.0, "isotope": "87Rb", "quadrupole_coupling_size_MHz": 0.051, "highest_NQR_line_MHz": 0.026}, "Rb2": {"Vzz_1e21_V_per_m2": 0.0}, "Cr": {"Vzz_1e21_V_per_m2": 0.0}, "H": {"Vzz_1e21_V_per_m2": 0.75, "asymmetry": 0.0, "Vzz_axis": "along ⟨100⟩ (towards a neighbouring Cr)", "isotope": "2H", "quadrupole_coupling_size_MHz": 0.052, "highest_NQR_line_MHz": 0.039}}}, "ground_state": {"method": "r²SCAN", "program": "dft", "energy_above_hull_meV_per_atom": 0, "magnetic_order": "antiferromagnetic"}, "notes_on_the_results": {"notes": ["Among the atoms of H, Vzz lies along 3 different directions.", "The remaining notes are on the crystal's structure and ground state.", "Without a U, the gap in r²SCAN of a compound with moments on an open d shell can be several times too narrow."]}, "run_times": {"this_property": ["r²SCAN single point with electric field gradients (20 atoms, 108 k-points, spin-polarised): 7 s on 16 vCPUs (AMD EPYC)."]}}